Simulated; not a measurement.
{"formula": "MgCO3", "space_group": "R-3c", "property": "relaxed structure and ground state", "method": {"name": "PBE", "program": "VASP 6.6.1", "in_general": "The crystal is relaxed with density functional theory in VASP, a plane-wave PAW code, using PBE, a GGA functional, with spin. DFT starts from a learned potential's guess (PET-MAD or PET-OMat) where that lies near the starting structure, and from the starting structure too where the guess goes far. A few collinear magnetic orders are tried wherever a moment survives, and the relaxation keeps the starting symmetry unless such an order lowers it. All this is at 0 K, for perfectly ordered crystals, without zero-point energy, spin–orbit coupling, a Hubbard U or long-range dispersion forces. VASP gives the energies, forces and stresses, and our own optimiser moves the atoms and the cell, with the stress corrected for the finite cutoff."}, "values": {"volume_Å3_per_atom": 9.66, "density_g_per_cm3": 2.9, "formation_energy_eV_per_atom": -2.028, "band_gap_eV": 5.0, "least_direct_gap_eV": 5.66, "magnetic_order": "none"}, "structure": {"cell": {"a": 4.687, "c": 15.228}, "sites": [["Mg", "6b", 0, 0, 0], ["C", "6a", 0, 0, 0.25], ["O", "18e", 0.2762, 0, 0.25]], "relaxed_in": "PBE", "starting_structure": "a measured one from the Crystallography Open Database", "before_relaxation": {"space_group": "R-3c", "cell": {"a": 4.635, "c": 15.019}, "sites": [["Mg", "6b", 0, 0, 0], ["C", "6a", 0, 0, 0.25], ["O", "18e", 0.2778, 0, 0.25]]}}, "measured": ["Measured at 297 K: a = 4.635 Å and c = 15.019 Å (Markgraf and Reeder, American Mineralogist 70, 590, 1985; COD 9000971). The relaxed volume is 3.7% larger. In the measured cell, the relaxed fractional coordinates put every atom within 0.01 Å of its measured place."], "notes_on_the_results": {"notes": ["Relaxed MgCO₃: space group R-3c, 10 atoms in the primitive cell, 9.66 Å³ per atom, 2.90 g/cm³", "Neighbours: Mg has 6 O at 2.13 Å [MgO₆ octahedron]. C has 3 O at 1.29 Å. O has 1 C at 1.29 Å and 2 Mg at 2.13 Å. The shortest Mg–Mg distance is 3.71 Å.", "Formation energy: −2.028 eV per atom, from hcp Mg (space group P6_3/mmc), graphite (space group P6_3/mmc) and O₂ molecules.", "Magnetism: no moments survive from a start with parallel spins.", "Band gap (PBE): 5.00 eV, indirect, from a point near k = (0.31, 0.31, 0) to a point near k = (0, 0, 1.04). The least direct gap is 5.66 eV, at a point near k = (0.02, 0.02, 0.67). Here k is in the reciprocal axes of the conventional cell."]}, "run_times": {"this_calculation": ["VASP, PBE single point, 2 runs (10 atoms): 16 s (4×4×4 k-mesh, spin-polarised, light settings) and 21 s (200 k-points) on 16 vCPUs (Intel Xeon).", "The learned potential PET-OMat, finite-difference Hessian to precondition DFT's relaxation (10 atoms): 9 s on 4 vCPUs (AMD EPYC).", "VASP, PBE relaxation (10 atoms, 4×4×4 k-mesh, 3 steps): 36 s on 16 vCPUs (AMD EPYC).", "VASP, PBE single point with band energies (10 atoms, 108 k-points, bands at 132 k-points): 63 s on 16 vCPUs (AMD EPYC).", "Together these used 37 vCPU-minutes."]}}